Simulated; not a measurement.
{"film": "amorphous Ga–Zn oxide (Ga:Zn = 1:1)", "defect": "one added H", "method": "Plane-wave PAW DFT in VASP 6.6.1, with the potentials In_d, Ga_d_GW, Zn, O and H, at 450 eV, in a periodic amorphous cell of about 72 metal atoms, made self-consistent at the one k-point (¼, ¼, ¼). Each run begins with a rough one in PBEsol, which in a charged cell gives a BRMIX warning, as it starts from neutral atoms. Every run is a single point at a structure that r²SCAN relaxed in our DFT code, in a cell that a learned potential had quenched. A defect's structure is a minimum from a search about one site. It needn't be the lowest there, nor its charge the stable one. The cell has one defect for about 100 O, and a uniform background cancels any charge. Its O are matched to the perfect film's by the least movement, which also names any vacant site, and a distance from the defect is from the nearest of that site and its H. r²SCAN and LAK are meta-GGAs, and HSE06 is a screened hybrid. A shift is a core electron's binding energy, as XPS sees it, less its element's mean in the perfect cell. An initial-state shift has no hole, and is that of the depth of r²SCAN's 1s level, for the metals too. A shift with the hole comes from the cost in total energy of taking an electron from one atom's O 1s, In 3d, Ga 2p or Zn 2p shell and out of the cell, while the valence electrons relax, without spin, and the atoms and the other core electrons are held. That cost less the 1s level's depth is set against its mean over eight O, or two atoms of that metal, drawn at random from the perfect cell, and the difference is added to the initial-state shift. A defect's cell is aligned with the perfect one on the levels of the half of the atoms that lie furthest from the defect. The atoms described are any hydroxyl's O, the nearest metal to any H on metal and, where electrons are trapped, the nearby metal or pair of metals whose spheres gain most s electrons in r²SCAN. Beside an H, those must also match the metals that hold the electrons in our DFT code. If that leaves no O or no metal, the most changed one is added, which is that within 4 Å whose 1s level the defect moves most, up or down. In, Ga and Zn count as bonded to O within 2.65, 2.35 and 2.5 Å, and to H within 2.45, 2.2 and 2.25, and H to O within 1.3.", "film's_making": "The film is modelled by 8 cubic, periodic and stoichiometric cells of 162 atoms, with no surface and no hydrogen of their own. A learned potential cooled each from a melt, at 10 K/ps from 1,900 to 700 K, at no pressure. r²SCAN relaxed the cells to zero pressure, though a cube keeps a shear stress of about 1 GPa, and aged them: it put a vacancy (neutral, and +2) or a proton at each O, or a hydride beside each metal atom, relaxed, undid that and relaxed again, and kept any form that was over 0.04 eV lower with no O–O or metal–metal bond. A wider search can still find lower ones. A sputtered or ALD film isn't made so, and its structure may differ.", "known_errors": "An initial-state shift can have the wrong sign beside a defect: in our first 450 or so defects, r²SCAN's hole added 0.4 to 1.0 eV at a hydroxyl, and took 0.3 to 1.0 eV from a metal with trapped electrons, 0.2 ± 0.1 from a hydride's metal and 0.1 ± 0.2 from an O beside a vacancy. Beside a charged defect that was alone, with no free carriers, the shifts would be roughly 0.2 eV higher for each positive charge and lower for each negative one, which can be 100% of them, and that isn't added. The few drawn atoms leave the zero of the shifts with a hole unsure by about 0.04 eV, or 8% of a shift of 0.5 eV. In five defects' cells, a cutoff of 600 eV or four k-points moved r²SCAN's shifts by at most 0.01 eV, or 2% of their mean size. Between gases, such shifts were within about 5% of those of PySCF with all electrons, though each metal had only two or three gases. No larger cell was tried, and no second code has repeated a film.", "lab_check": "Against hydroxyls' measured O 1s shifts in eight crystalline hydroxides and oxyhydroxides, r²SCAN's were 14% (0.16 eV) off on average, mostly too small, which passes our bar of 25%. LAK's and HSE06's were 12% off. In amorphous InGaZnO₄, ZnGa₂O₄ and ZnAl₂O₄, seven separations of O 1s from a metal's line, less the same in that metal's own oxide, were 92% (0.23 eV) off in r²SCAN, which misses that bar, though the sources themselves scatter by 0.1 to 0.3 eV. The shifts of metal–metal bonds in GaSe and InSe had the right sign and were 33% too small, but are too few for a test. No shift at a vacancy or a hydride was checked.", "series": "XPS shifts: added H atoms in amorphous Ga–Zn oxide (Ga:Zn = 1:1)", "cell": {"name": "cell 1, site 138", "atoms_with_no_defect": "Ga36 Zn36 O90", "side_Å": 12.61, "film's_density_g/cm³": 5.17}, "charge": "−1", "hydrogen_is": "H on metal", "atoms_within_4_Å_of_the_defect_or_described_below,_by_their_numbers_in_this_cell,_xyz_in_Å": "H 162: 0.00 0.00 0.00; Zn 63: -1.50 0.40 -0.33; Ga 1: 2.38 0.03 -1.03; O 75: 1.15 -0.45 -2.30; Zn 37: 1.53 -0.98 1.89; O 80: 2.24 -1.43 0.10; O 98: 2.24 1.60 -0.02; O 138: -1.38 2.02 1.26; O 74: -2.60 -0.68 0.86; O 135: -0.24 -0.89 2.83; Zn 43: -1.48 -2.02 1.65; O 73: -1.90 -1.49 -1.89; Ga 12: -0.31 -1.48 -2.71; Zn 57: 1.15 -2.97 -0.64; Zn 65: -0.77 0.98 3.02; O 114: -2.37 1.36 -1.95; O 97: -0.29 -3.31 0.68; O 126: -0.17 3.03 -1.57; Zn 39: 1.74 2.22 1.97; Ga 23: -0.69 3.42 0.21; Zn 64: 1.80 2.85 -1.55; O 102: 2.83 0.22 2.70", "about_this_form": ["This form came from a search for H on metal, which usually isn't the lowest at this charge: in r²SCAN a hydroxyl beside a metal–metal bond is often lower."], "atoms": [{"line": "O 1s of atom 138", "is": "the most changed O within 4 Å", "neighbours_(and_how_many_O_each_metal_has)": "Ga at 1.88 Å (4 O), Ga at 1.91 Å (4 O), Zn at 2.13 Å (4 O), Zn at 2.28 Å (4 O)", "from_the_defect_Å": 2.75, "in_the_perfect_film": "Ga at 1.92 Å (4 O), Ga at 1.96 Å (4 O), Zn at 2.00 Å (4 O), Zn at 2.21 Å (4 O)", "moved_from_there_Å": 0.16, "initial-state_shift_in_r²SCAN_eV": -0.07, "of_which_the_change_from_the_perfect_film_eV": -0.46, "shift_with_the_hole_eV": {"r²SCAN": -0.15, "LAK": -0.16, "HSE06": -0.15}}, {"line": "Zn 2p of atom 63", "is": "the nearest metal to an H on metal", "neighbours": "O at 1.95, 2.07, 2.28 and 2.48 Å; H at 1.59 Å; nearest metal Zn at 3.13 Å", "from_the_defect_Å": 1.59, "in_the_perfect_film": "O at 1.92, 1.96, 2.00 and 2.16 Å; nearest metal Ga at 2.84 Å", "moved_from_there_Å": 1.08, "initial-state_shift_in_r²SCAN_eV": 0.01, "of_which_the_change_from_the_perfect_film_eV": -0.29, "shift_with_the_hole_eV": {"r²SCAN": -0.28, "LAK": -0.27, "HSE06": -0.34}}], "other_atoms_within_4_Å": {"columns": "the atom (and its neighbours), its distance from the defect in Å, its initial-state shift in r²SCAN, and the change in that from the perfect film, in eV", "rows": ["Ga 1 (4 O) 2.59 0.14 0.01", "O 75 (Ga2Zn) 2.61 -0.26 -0.09", "Zn 37 (4 O) 2.62 0.08 -0.03", "O 80 (GaZn3) 2.66 0.39 -0.07", "O 98 (Ga2Zn2) 2.75 0.15 0.04", "O 74 (GaZn2) 2.82 -0.55 -0.33", "O 135 (GaZn3) 2.98 0.19 -0.17", "Zn 43 (4 O) 3.00 -0.45 -0.10", "O 73 (Ga2Zn, was Ga2) 3.07 -0.31 0.24", "Ga 12 (4 O) 3.11 -0.10 0.11", "Zn 57 (4 O) 3.25 0.38 0.04", "Zn 65 (4 O) 3.27 0.15 -0.23", "O 114 (Ga2Zn) 3.36 0.22 -0.17", "O 97 (GaZn3) 3.39 0.05 -0.04", "O 126 (Ga2Zn) 3.41 0.07 -0.01", "Zn 39 (5 O) 3.44 -0.03 0.02", "Ga 23 (4 O) 3.49 -0.11 -0.13", "Zn 64 (5 O) 3.71 -0.31 0.02", "O 102 (GaZn3) 3.92 -0.29 -0.05"]}, "initial-state_shifts_in_r²SCAN_of_the_cell's_90_O": {"mean_change_from_the_perfect_film_of_the_11_within_4_Å_eV": -0.1, "greatest_eV": {"here": 0.76, "at_the_same_sites_in_the_perfect_film": 0.81}, "number_over_+0.8_eV": {"here": 0, "at_the_same_sites_in_the_perfect_film": 1}}, "rough_addition_to_the_shifts_beside_the_defect_if_it_were_alone,_with_no_background_or_free_carriers,_as_a_point_charge_in_the_film's_calculated_static_permittivity_eV": -0.24, "mean_seconds_for_one_hole_on_16_vCPUs,_with_the_last_two_starting_from_r²SCAN's_orbitals": {"the start in PBEsol": 345, "r²SCAN": 423, "LAK": 462, "HSE06": 3205}, "run_times": ["r²SCAN ground state, with core levels and field gradients, in VASP, 2 runs (162 to 163 atoms): 461 to 800 s each on 16 vCPUs (AMD EPYC).", "single points with a core hole in r²SCAN, then LAK, then HSE06, in VASP, 2 runs (163 atoms): 4,276 to 4,597 s each on 16 vCPUs (AMD EPYC).", "LAK ground state, with core levels and field gradients, in VASP (163 atoms): 554 s on 16 vCPUs (AMD EPYC).", "HSE06 ground state, with core levels and field gradients, in VASP (163 atoms): 2,842 s on 16 vCPUs (AMD EPYC)."]}